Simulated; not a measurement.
{"formula": "Pt3Ge2", "space_group": "Cmcm", "property": "shifts of the vibrations at Γ with pressure", "method": {"name": "harmonic modes at Γ, from force constants by perturbation theory in r²SCAN, in cells with 2% less and more volume, with the shape and atoms relaxed", "program": "The DFT code, with our own scripts for the modes and their slopes", "known_error": "In our only test on a metal, Sb, the slope was nearly twice the measured one, while in 14 insulators without moments, half of 62 measured slopes, all under 10 cm⁻¹ per GPa, were met within 0.4."}, "notes": ["A Grüneisen parameter is −d ln ν/d ln V, and a slope is that times the frequency over the bulk modulus, both at zero pressure and 0 K.", "Under 50 cm⁻¹ neither a Grüneisen parameter nor a slope counts as a value, since a small error in the forces can change them much.", "In our tests, two codes' Grüneisen parameters differed by up to 0.15 for lines above 170 cm⁻¹, and mostly by up to 0.4 for those from 90 to 150, and none under 90 was compared. For a line near 90 cm⁻¹ that pressure softens fast, they were −5.9 and −4.4.", "In our tests on 20 non-magnetic metals in r²SCAN, 1.5 times the k-points along each axis changed the highest line's Grüneisen parameter by 3% or less in 18, and by 10 and 14% in the other two.", "The k-points can move a metal's low modes far: in our tests a denser mesh raised one by half in one metal, and made a large imaginary one real in another.", "Wavevectors q are in the reciprocal axes of the conventional cell.", "The values leave out spin–orbit coupling.", "The remaining notes are on the crystal's structure and ground state.", "A measured crystal that otherwise matches it is reported with a distortion to a lower symmetry, which the calculated one lacks."], "caution": "Some of these results are doubtful; see the notes after them.", "values": {"highest_mode_slope_cm-1_per_GPa": 2.2, "highest_mode_gruneisen_parameter": 1.71, "least_gruneisen_parameter_of_modes_from_50_cm-1": 1.6, "modes": [{"frequency_cm-1": 49, "symmetry": "B3u", "allowed_in": "infrared", "gruneisen_parameter": null, "slope_cm-1_per_GPa": null, "kinetic_energy_and_motion": "Pt 97%"}, {"frequency_cm-1": 59, "symmetry": "Au", "allowed_in": "neither Raman nor infrared", "gruneisen_parameter": 4.3, "slope_cm-1_per_GPa": 1.4, "kinetic_energy_and_motion": "Pt 98%"}, {"frequency_cm-1": 64, "symmetry": "B1g", "allowed_in": "Raman", "gruneisen_parameter": 3.9, "slope_cm-1_per_GPa": 1.4, "kinetic_energy_and_motion": "Pt 99%"}, {"frequency_cm-1": 69, "symmetry": "B3g", "allowed_in": "Raman", "gruneisen_parameter": 4.1, "slope_cm-1_per_GPa": 1.6, "kinetic_energy_and_motion": "Pt 100%"}, {"frequency_cm-1": 75, "symmetry": "B1g", "allowed_in": "Raman", "gruneisen_parameter": 2.8, "slope_cm-1_per_GPa": 1.1, "kinetic_energy_and_motion": "Pt 85%, Ge 15%"}, {"frequency_cm-1": 76, "symmetry": "B1u", "allowed_in": "infrared", "gruneisen_parameter": 1.6, "slope_cm-1_per_GPa": 0.7, "kinetic_energy_and_motion": "Pt 88%"}, {"frequency_cm-1": 87, "symmetry": "Ag", "allowed_in": "Raman", "gruneisen_parameter": 2.7, "slope_cm-1_per_GPa": 1.3, "kinetic_energy_and_motion": "Pt 98%"}, {"frequency_cm-1": 88, "symmetry": "B2g", "allowed_in": "Raman", "gruneisen_parameter": 4.0, "slope_cm-1_per_GPa": 1.9, "kinetic_energy_and_motion": "Pt 100%"}, {"frequency_cm-1": 103, "symmetry": "B2u", "allowed_in": "infrared", "gruneisen_parameter": 2.6, "slope_cm-1_per_GPa": 1.4, "kinetic_energy_and_motion": "Pt 72%, Ge 28%"}, {"frequency_cm-1": 105, "symmetry": "B1u", "allowed_in": "infrared", "gruneisen_parameter": 1.8, "slope_cm-1_per_GPa": 1.1, "kinetic_energy_and_motion": "Ge 60%, Pt 40%"}, {"frequency_cm-1": 117, "symmetry": "Ag", "allowed_in": "Raman", "gruneisen_parameter": 1.9, "slope_cm-1_per_GPa": 1.2, "kinetic_energy_and_motion": "Pt 80%, Ge 20%"}, {"frequency_cm-1": 122, "symmetry": "B3g", "allowed_in": "Raman", "gruneisen_parameter": 2.2, "slope_cm-1_per_GPa": 1.5, "kinetic_energy_and_motion": "Pt 96%"}, {"frequency_cm-1": 141, "symmetry": "B2u", "allowed_in": "infrared", "gruneisen_parameter": 2.7, "slope_cm-1_per_GPa": 2.1, "kinetic_energy_and_motion": "Ge 50%, Pt 50%"}, {"frequency_cm-1": 142, "symmetry": "B1u", "allowed_in": "infrared", "gruneisen_parameter": 4.2, "slope_cm-1_per_GPa": 3.3, "kinetic_energy_and_motion": "Ge 83%, Pt 17%; stretches Pt–Ge"}, {"frequency_cm-1": 148, "symmetry": "Ag", "allowed_in": "Raman", "gruneisen_parameter": 2.2, "slope_cm-1_per_GPa": 1.8, "kinetic_energy_and_motion": "Pt 90%"}, {"frequency_cm-1": 151, "symmetry": "B2u", "allowed_in": "infrared", "gruneisen_parameter": 2.6, "slope_cm-1_per_GPa": 2.1, "kinetic_energy_and_motion": "Pt 84%, Ge 16%"}, {"frequency_cm-1": 155, "symmetry": "B1u", "allowed_in": "infrared", "gruneisen_parameter": 3.3, "slope_cm-1_per_GPa": 2.8, "kinetic_energy_and_motion": "Pt 54%, Ge 46%; stretches Pt–Ge"}, {"frequency_cm-1": 157, "symmetry": "B3g", "allowed_in": "Raman", "gruneisen_parameter": 2.2, "slope_cm-1_per_GPa": 1.9, "kinetic_energy_and_motion": "Pt 98%"}, {"frequency_cm-1": 163, "symmetry": "B3u", "allowed_in": "infrared", "gruneisen_parameter": 3.8, "slope_cm-1_per_GPa": 3.4, "kinetic_energy_and_motion": "Ge 93%; stretches Pt–Ge"}, {"frequency_cm-1": 171, "symmetry": "B1g", "allowed_in": "Raman", "gruneisen_parameter": 2.3, "slope_cm-1_per_GPa": 2.2, "kinetic_energy_and_motion": "Ge 83%, Pt 17%; stretches Pt–Ge"}, {"frequency_cm-1": 172, "symmetry": "Au", "allowed_in": "neither Raman nor infrared", "gruneisen_parameter": 3.34, "slope_cm-1_per_GPa": 3.2, "kinetic_energy_and_motion": "Ge 98%; stretches Pt–Ge"}, {"frequency_cm-1": 172, "symmetry": "B3u", "allowed_in": "infrared", "gruneisen_parameter": 2.25, "slope_cm-1_per_GPa": 2.1, "kinetic_energy_and_motion": "Ge 84%, Pt 16%; stretches Pt–Ge"}, {"frequency_cm-1": 182, "symmetry": "B2u", "allowed_in": "infrared", "gruneisen_parameter": 2.02, "slope_cm-1_per_GPa": 2.0, "kinetic_energy_and_motion": "Ge 94%; stretches Pt–Ge"}, {"frequency_cm-1": 212, "symmetry": "Ag", "allowed_in": "Raman", "gruneisen_parameter": 2.46, "slope_cm-1_per_GPa": 2.9, "kinetic_energy_and_motion": "Ge 68%, Pt 32%; stretches Pt–Ge"}, {"frequency_cm-1": 216, "symmetry": "B1u", "allowed_in": "infrared", "gruneisen_parameter": 2.08, "slope_cm-1_per_GPa": 2.5, "kinetic_energy_and_motion": "Ge 80%, Pt 20%; stretches Pt–Ge"}, {"frequency_cm-1": 218, "symmetry": "B2u", "allowed_in": "infrared", "gruneisen_parameter": 2.06, "slope_cm-1_per_GPa": 2.5, "kinetic_energy_and_motion": "Ge 92%; stretches Pt–Ge"}, {"frequency_cm-1": 235, "symmetry": "B3g", "allowed_in": "Raman", "gruneisen_parameter": 1.71, "slope_cm-1_per_GPa": 2.2, "kinetic_energy_and_motion": "Ge 94%; stretches Pt–Ge"}], "bulk_modulus_GPa": 181, "percent_change_of_axes_for_1_percent_of_volume": {"a": 0.61, "b": 0.31, "c": 0.08}}, "structure": {"cell": {"a": 3.478, "b": 12.236, "c": 7.606}, "sites": [["Pt", "4c", 0, 0.4653, 0.25], ["Pt", "8f", 0, 0.34, 0.5585], ["Ge", "4a", 0, 0, 0], ["Ge", "4c", 0, 0.2566, 0.25]], "relaxed_in": "r²SCAN", "starting_structure": "a calculated one from the Materials Project"}, "ground_state": {"method": "r²SCAN", "program": "dft", "energy_above_hull_meV_per_atom": 10, "magnetic_order": "none"}, "notes_on_the_results": {"notes": ["If it's really a metal, free electrons largely hide the infrared lines.", "Its harmonic spectrum, by frozen waves, has a mode of 46i cm⁻¹ at q = (1/2, 0, 0), so the crystal may distort at 0 K, and all of this is for the undistorted structure."]}, "run_times": {"this_property": ["r²SCAN relaxation in a fixed cell, 6 runs (10 atoms, 540 k-points): from 12 s (1 step) to 23 s (4 steps) on 16 vCPUs (AMD EPYC), summing to 1.8 min.", "r²SCAN DFPT Γ-point phonons with their ground state, 3 runs (10 atoms, 540 k-points): 19 to 20 min each on 16 vCPUs (AMD EPYC), summing to 57 min.", "Together these used 16 vCPU-hours."]}}